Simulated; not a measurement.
{"formula": "Bi(SO4)F", "space_group": "Pnma", "property": "relaxed structure and formation energy", "method": {"name": "r²SCAN", "program": "dft", "known_error": "On oxides and halides in our tests, it missed measured formation enthalpies by 0.07 eV per atom and volumes by 1% on average. Its competing phases and elements may have used any of our builds. Put on one zero, their energies agreed within 0.13 meV per atom in nine of ten, but about one magnetic run in fifty ended in another state."}, "notes": ["A learned potential took the relaxation's first steps, and DFT finished it. No distortion of lower symmetry was looked for, except any that an order of spins or orbitals brings, so the crystal may be unstable against one.", "The values with spin–orbit coupling rest on a further run, with no atom moved. All the others leave it out. In our tests on four compounds of Pb, formation energies lay 0.12 eV per atom below measured enthalpies on average without the coupling, and 0.03 below with it.", "The hull is built from a list of measured and predicted phases of these elements, in the same method. Most of those were relaxed by a learned potential and then loosely by DFT, which in a few left the potential's cell as it was.", "Without spin–orbit coupling, which lowers free atoms of Tl, Pb, Bi and Po, the cohesive energy is too high.", "A label such as O1 counts that element's sites, in the structure's order.", "With spin–orbit coupling a gap in r²SCAN is usually too narrow, so it needn't be nearer the real one than the gap without."], "caution": "Some of these results are doubtful; see the notes after them.", "structure": {"cell": {"a": 8.633, "b": 7.091, "c": 6.587}, "sites": [["Bi", "4c", 0.0591, 0.25, 0.1649], ["S", "4c", 0.4103, 0.25, 0.8173], ["O", "4c", 0.0216, 0.25, 0.5133], ["O", "4c", 0.25, 0.25, 0.8844], ["O", "8d", 0.058, 0.5841, 0.1832], ["F", "4c", 0.2913, 0.25, 0.3046]], "relaxed_in": "r²SCAN", "before_relaxation": {"source": "a guess, made by putting other elements into another crystal's structure, and relaxing or resizing it with learned potentials", "space_group": "Pnma", "cell": {"a": 8.649, "b": 7.094, "c": 6.564}, "sites": [["Bi", "4c", 0.0593, 0.25, 0.164], ["S", "4c", 0.4115, 0.25, 0.8157], ["O", "4c", 0.023, 0.25, 0.5144], ["O", "4c", 0.2517, 0.25, 0.8834], ["O", "8d", 0.0567, 0.5845, 0.1804], ["F", "4c", 0.2934, 0.25, 0.3044]]}}, "values": {"formation_energy_eV_per_atom": -1.683, "energy_above_hull_meV_per_atom": 4, "cohesive_energy_eV_per_atom": 4.18, "band_gap_eV": 4.87, "gap_is_direct": false, "least_direct_gap_eV": 4.92, "density_g_per_cm3": 5.34, "volume_Å3_per_atom": 14.4, "magnetic_order": "none", "formation_energy_with_spin_orbit_eV_per_atom": -1.596, "band_gap_with_spin_orbit_eV": 3.53, "least_direct_gap_with_spin_orbit_eV": 3.56, "dimensions_of_bonding": 3, "is_polar": false, "nearest_neighbours_Å": {"S–O": 1.45, "Bi–F": 2.21}, "neighbours": {"Bi": "2 F at 2.21 and 2.32 Å and 6 O at 2.32 to 2.77 Å", "S": "4 O (1 at 1.45, 1 at 1.47 and 2 at 1.50 Å)", "O1": "1 S at 1.47 Å and 1 Bi at 2.32 Å (S–O–Bi 147°)", "O2": "1 S at 1.45 Å and 1 Bi at 2.48 Å (S–O–Bi 149°)", "O3": "1 S at 1.50 Å and 2 Bi at 2.37 and 2.77 Å", "F": "2 Bi at 2.21 and 2.32 Å (160° apart)"}, "lowest_mixture_of_other_formulas": [{"formula": "Bi2(SO4)3", "space_group": "C2/c", "share_of_atoms": 0.809, "formation_energy_eV_per_atom": -1.469, "structure_is_from": "the Materials Project"}, {"formula": "BiF3", "space_group": "Pnma", "share_of_atoms": 0.191, "formation_energy_eV_per_atom": -2.612, "structure_is_from": "the Materials Project"}], "energy_above_that_mixture_meV_per_atom": 4}, "notes_on_the_results": {"notes": ["Through its 6 O and 2 F, Bi shares edges with 2 Bi and 1 S, and corners with 2 Bi and 4 S. Through its 4 O, S shares an edge with 1 Bi, and corners with 4 Bi.", "The formation energy is relative to rhombohedral Bi, orthorhombic S₈, O₂ molecules and F₂ molecules.", "Learned potentials relaxed some other structures of this formula and put them higher, and DFT didn't calculate them, so one may still be lower. The nearest is in space group C2/m, and is estimated to lie about 10 meV per atom higher.", "The relaxed crystal is itself among the listed phases, one built by analogy with a form of YSO₄F.", "No moments survive from a start with parallel spins.", "The band gap is indirect, from a point near k = (0, 0.48, 0) to a point near k = (0.21, 0.44, 0.47). The least direct gap lies at a point near k = (0, 0.47, 0). Here k is in the reciprocal axes of the conventional cell.", "Without spin–orbit coupling, a wide gap in r²SCAN of an oxide of Bi is typically within about 10% of the measured edge of absorption."]}, "run_times": {"relaxation_and_ground_state": ["The learned potential PET-MAD, first guess at the structure, which DFT may not use (28 atoms): 10 s on 4 vCPUs (Intel Xeon).", "r²SCAN single point, 2 runs (28 atoms): 13 s (3×3×3 k-mesh) and 29 s (24 k-points, spin-polarised) on 4 vCPUs (AMD EPYC).", "r²SCAN single point (28 atoms, 96 k-points): 9 s on 16 vCPUs (AMD EPYC).", "r²SCAN relaxation (28 atoms, 24 k-points, 6 steps): 13 s on 16 vCPUs (AMD EPYC).", "r²SCAN single point with band energies, 3 runs (28 atoms, 24 k-points): from 9 s (bands at 26 k-points) to 12 s (bands at 53 k-points) on 16 vCPUs (AMD EPYC), summing to 30 s.", "r²SCAN single point with band energies, 2 runs (28 atoms, 24 k-points): 18 s (bands at 6 k-points) and 22 s (bands at 14 k-points) on 4 vCPUs (AMD EPYC).", "r²SCAN+SOC single point with band energies, 2 runs (28 atoms, 3×3×3 k-mesh): 19 s (with a search for the band edges over many further k-points) and 22 s (bands at 13 k-points) on 16 vCPUs (AMD EPYC).", "Together these used 31 vCPU-minutes."]}}